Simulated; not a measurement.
{"formula": "Fe8Si2B3", "space_group": "Pmmn", "property": "magnetic moments under pressure", "method": {"name": "r²SCAN, from cells of slightly less and more volume with the shape and atoms relaxed, at 0 K", "program": "dft", "known_error": "In our tests of r²SCAN on three strongly magnetic metals, the net moment's fall with pressure was within 12% of the measured one in two of them, but three times too small in YFe₂, and in 29 crystals whose d ln m/d ln V was 1 or more, another meta-GGA found no magnetic order in half, and typically differed by a factor of two in the rest."}, "notes": ["The remaining notes are on the crystal's structure and ground state.", "r²SCAN puts the magnetic metals Cr, Fe and Co too low in energy beside many of their compounds, so one that has been made can seem unstable, most of all where that element is among its competing phases.", "r²SCAN can give a metal moments that are too large, or that the real one lacks, and can choose the wrong order."], "structure": {"origin_choice": 2, "cell": {"a": 2.91, "b": 14.718, "c": 6.023}, "sites": [["Fe", "2a", 0.25, 0.25, 0.0655], ["Fe", "2b", 0.25, 0.75, 0.2933], ["Fe", "4e", 0.25, 0.0301, 0.1955], ["Fe", "4e", 0.25, 0.1104, 0.6411], ["Fe", "4e", 0.25, 0.6628, 0.6654], ["Si", "4e", 0.25, 0.6216, 0.0413], ["B", "2a", 0.25, 0.25, 0.4611], ["B", "4e", 0.25, 0.5303, 0.5381]], "relaxed_in": "r²SCAN", "starting_structure": "a guess, made by putting other elements into a known structure and scaling its cell"}, "values": {"log_moment_slope_with_log_volume": 1.01, "hydrostatic_bulk_modulus_GPa": 203}, "ground_state": {"method": "r²SCAN", "program": "dft", "energy_above_hull_meV_per_atom": 20, "magnetic_order": "ferromagnetic"}, "notes_on_the_results": {"notes": ["With 2% less and more volume (steps of 0.02 in ln V), and the shape and atoms relaxed, in the same magnetic order, the pressure changes by +4.21 and −3.92 GPa, which is a bulk modulus of 203 GPa. Each 1% of volume changes a by 0.39%, b by 0.27% and c by 0.33%.", "The integral of the spin density's size, which is 1.50 μB per atom, changes by −2.16% when squeezed and by +1.88% when stretched, so d ln m/d ln V is 1.01. The net moment changes by −0.347 and +0.289 μB per formula unit."]}, "run_times": {"this_property": ["r²SCAN relaxation in a fixed cell, 6 runs (26 atoms, 378 k-points, spin-polarised): from 90 s to 2.2 min (both of those: 4 steps) on 16 vCPUs (Intel Xeon), summing to 11 min."]}}